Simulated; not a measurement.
{"formula": "Ti2NiRh2CuAl2", "space_group": "P-4m2", "property": "relaxed structure and formation energy", "method": {"name": "r²SCAN", "program": "dft", "known_error": "On magnetic metals in our tests, it missed measured formation enthalpies by 0.08 eV per atom and volumes by 2% on average. Its competing phases and elements may have used any of our builds. Put on one zero, their energies agreed within 0.13 meV per atom in nine of ten, but about one magnetic run in fifty ended in another state."}, "notes": ["A learned potential took the relaxation's first steps, and DFT finished it. No distortion of lower symmetry was looked for, except any that an order of spins or orbitals brings, so the crystal may be unstable against one.", "The hull is built from a list of measured and predicted phases of these elements, in the same method. Most of those were relaxed by a learned potential and then loosely by DFT, which in a few left the potential's cell as it was.", "In our tests the cohesive energies of 22 transition metals missed by 0.4 eV per atom on average, and a compound carries its elements' errors in proportion.", "The states at the Fermi level are averaged over about 0.1 eV.", "A label such as Rh1 counts that element's sites, in the structure's order.", "The formation energy is relative to ω-Ti (lower in r²SCAN than its usual form), ferromagnetic fcc Ni, fcc Rh, fcc Cu and fcc Al.", "Our list of phases has no other structure of this formula, so none was compared."], "caution": "Some of these results are doubtful; see the notes after them.", "values": {"formation_energy_eV_per_atom": -0.745, "energy_above_hull_meV_per_atom": 45, "cohesive_energy_eV_per_atom": 5.24, "band_gap_eV": 0.0, "states_at_fermi_level_per_eV_per_atom": 0.41, "unenhanced_sommerfeld_coefficient_mJ_per_K2_per_mol_of_atoms": 0.97, "density_g_per_cm3": 7.28, "volume_Å3_per_atom": 13.61, "magnetic_order": "antiferromagnetic", "kind_of_order_is_decided_in_this_method": true, "net_moment_μB_per_formula_unit": 0.0, "dimensions_of_bonding": 3, "is_polar": false, "nearest_neighbours_Å": {"Ti–Ni": 2.59, "Ti–Rh": 2.59, "Ni–Al": 2.6, "Rh–Al": 2.6, "Cu–Al": 2.61}, "neighbours": {"Ti": "2 Ni at 2.59 Å, 4 Rh (2 at 2.59 and 2 at 2.62 Å), 2 Cu at 2.62 Å and 6 Al (1 at 2.99, 4 at 3.01 and 1 at 3.04 Å)", "Ni": "4 Ti at 2.59 Å, 4 Al at 2.60 Å and 6 Rh at 3.01 Å", "Rh1": "4 Ti at 2.59 Å, 4 Al at 2.60 Å, 4 Ni at 3.01 Å and 2 Cu at 3.01 Å", "Rh2": "4 Al at 2.61 Å, 4 Ti at 2.62 Å, 4 Cu at 3.01 Å and 2 Ni at 3.01 Å", "Cu": "4 Al at 2.61 Å, 4 Ti at 2.62 Å and 6 Rh at 3.01 Å", "Al": "2 Ni at 2.60 Å, 4 Rh (2 at 2.60 and 2 at 2.61 Å), 2 Cu at 2.61 Å and 6 Ti (1 at 2.99, 4 at 3.01 and 1 at 3.04 Å)"}, "lowest_mixture_of_other_formulas": [{"formula": "Rh2TiAl", "space_group": "I4/mmm", "share_of_atoms": 0.5, "formation_energy_eV_per_atom": -1.077, "structure_is_from": "OQMD"}, {"formula": "TiNiCuAl", "space_group": "F-43m", "share_of_atoms": 0.5, "formation_energy_eV_per_atom": -0.502, "structure_is_from": "Alexandria"}], "energy_above_that_mixture_meV_per_atom": 45}, "structure": {"cell": {"a": 4.251, "c": 6.027}, "sites": [["Ti", "2g", 0, 0.5, 0.2469], ["Ni", "1a", 0, 0, 0], ["Rh", "1b", 0.5, 0.5, 0], ["Rh", "1d", 0, 0, 0.5], ["Cu", "1c", 0.5, 0.5, 0.5], ["Al", "2g", 0, 0.5, 0.7506]], "relaxed_in": "r²SCAN", "before_relaxation": {"source": "a calculated one from the Open Quantum Materials Database", "space_group": "P-4m2", "cell": {"a": 4.278, "c": 6.051}, "sites": [["Ti", "2g", 0, 0.5, 0.2468], ["Ni", "1a", 0, 0, 0], ["Rh", "1b", 0.5, 0.5, 0], ["Rh", "1d", 0, 0, 0.5], ["Cu", "1c", 0.5, 0.5, 0.5], ["Al", "2g", 0, 0.5, 0.751]]}}, "notes_on_the_results": {"notes": ["Only some starts reach its moments, and DFT often gives such a metal moments that the real one lacks, so this one's may not be real."]}, "run_times": {"relaxation_and_ground_state": ["The learned potential PET-OMat, first guess at the structure, which DFT may not use (8 atoms): 8 s on 4 vCPUs (AMD EPYC).", "r²SCAN single point, 12 runs: from 8 s (8 atoms, 294 k-points, light settings) to 57 s (16 atoms, 144 k-points, spin-polarised, light settings) on 4 vCPUs (AMD EPYC), summing to 4.2 min.", "r²SCAN single point, 3 runs (16 atoms, spin-polarised): from 14 s (144 k-points, light settings) to 37 s (384 k-points) on 16 vCPUs (AMD EPYC), summing to 65 s.", "r²SCAN relaxation, 6 runs: from 15 s (8 atoms, 768 k-points, 5 steps) to 40 s (16 atoms, 225 k-points, spin-polarised, 5 steps) on 16 vCPUs (AMD EPYC), summing to 2.1 min.", "r²SCAN single point with band energies (16 atoms, 384 k-points, bands at 168 k-points, spin-polarised): 63 s on 16 vCPUs (AMD EPYC).", "Together these used 85 vCPU-minutes."]}}